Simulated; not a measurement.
{"formula": "PbCeOS2", "space_group": "P4/nmm", "property": "band gap", "method": {"name": "HSE06, without phonons or spin–orbit coupling", "program": "dft", "known_error": "In our tests HSE06 left no gap in two magnets that are measured to have one of about 1 eV or more."}, "notes": ["The calculation keeps the crystal's symmetry, so it could miss a gap that needs orbitals or charges to order, or atoms to pair.", "The remaining notes are on the crystal's structure and ground state.", "r²SCAN leaves the 4f electron of trivalent Ce at the Fermi level, which can make an insulator a metal. A partly filled 4f shell has several states in r²SCAN, and a calculation can end in one that is up to 0.1 eV per atom above the lowest.", "r²SCAN can give a metal moments that are too large, or that the real one lacks, and can choose the wrong order."], "caution": "Some of these results are doubtful; see the notes after them.", "values": {"band_gap_eV": 0.0, "sizes_of_the_largest_moments_within_atomic_spheres_μB": {"Ce": 0.58}}, "structure": {"origin_choice": 2, "cell": {"a": 3.95, "c": 13.786}, "sites": [["Pb", "2c", 0.25, 0.25, 0.3799], ["Ce", "2c", 0.25, 0.25, 0.9086], ["O", "2a", 0.75, 0.25, 0], ["S", "2c", 0.25, 0.25, 0.1813], ["S", "2c", 0.25, 0.25, 0.6103]], "relaxed_in": "r²SCAN", "starting_structure": "a calculated one from the Alexandria database"}, "ground_state": {"method": "r²SCAN", "program": "dft", "energy_above_hull_meV_per_atom": 58, "band_gap_eV": 0.0, "band_gap_with_spin_orbit_eV": 0.0, "magnetic_order": "antiferromagnetic", "kind_of_order_is_decided_in_this_method": false}, "notes_on_the_results": {"notes": ["HSE06's state is the lower of two that were found with the d or f orbitals filled differently, by 3 meV per atom.", "The remaining notes are on the crystal's structure and ground state.", "Started from a learned potential's guess instead, DFT relaxes the crystal into another form, with space group P4/nmm and 20.61 Å³ per atom, which is 5 meV per atom lower, and which the energy above the hull doesn't count.", "The magnetic order is undecided, since the lowest states are too close to rank with confidence."]}, "run_times": {"this_property": ["HSE06 single point with band energies, 2 runs (40 atoms, 12 k-points, bands at 9 k-points, spin-polarised): 59 to 71 min each on 32 vCPUs (Intel Xeon).", "PBEsol+U single point, 2 runs (40 atoms, 9 k-points, spin-polarised): 2.7 to 3.4 min each on 4 vCPUs (Intel Xeon).", "PBEsol+U search for the lowest filling of the orbitals (40 atoms, 9 k-points, spin-polarised, light settings): 52 min on 16 vCPUs (Intel Xeon).", "Together these used 84 vCPU-hours."]}}